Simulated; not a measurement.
{"formula": "MgCo6AsP3", "space_group": "Amm2", "property": "surface energy and work function", "of": {"face": "(1 2 2)", "terminations": ["CoP, with 3 Co at 0.48 Å beneath it as cut", "P, with AsP at 0.24 Å beneath it as cut"]}, "method": {"name": "r²SCAN on a slab", "program": "dft", "known_error": "In our r²SCAN tests on four faces of Fe and Ni, work functions were 0.25 to 1.0 eV too low, and Fe's mean surface energy matched measurement; other magnets' are untested."}, "notes": ["The surface stress is rough: in our test on one face of a metal, it went from 0.8 to 1.9 N/m with the mesh and the thickness.", "The moments are sizes, for each element's outermost atoms, however deep those lie. Each is within a sphere whose radius is about 0.4 of its atom's shortest bond, so a change in that bond at the face changes the value by that alone.", "The cut breaks 17.2 Co–Co (2.54 to 2.74 Å), 15.5 Co–P (2.20 to 2.33 Å), 5.2 Co–As (2.26 to 2.40 Å), 3.4 Mg–P (2.67 Å), 1.7 Mg–As (2.75 Å) and 1.7 Mg–Co (2.73 Å) bonds per nm², for the two new faces together.", "The slab's two sides differ, so its energy and stress are their means, and any pair of numbers is in the order of the terminations.", "The slab is bare and stoichiometric. A learned potential (PET-OMat) chose its cut and starting positions, from which r²SCAN relaxed it, with its middle held. A reconstruction may have been missed, and no other thickness was tried.", "The remaining notes are on the crystal's structure and ground state.", "r²SCAN puts the magnetic metals Cr, Fe and Co too low in energy beside many of their compounds, so one that has been made can seem unstable, most of all where that element is among its competing phases.", "r²SCAN can give a metal moments that are too large, or that the real one lacks, and can choose the wrong order."], "caution": "Some of these results are doubtful; see the notes after them.", "structure": {"cell": {"a": 3.382, "b": 6.624, "c": 11.328}, "sites": [["Mg", "2a", 0, 0, 0], ["Co", "2a", 0, 0, 0.4733], ["Co", "2b", 0.5, 0, 0.8106], ["Co", "4d", 0, 0.2067, 0.2816], ["Co", "4e", 0.5, 0.1917, 0.6071], ["As", "2b", 0.5, 0, 0.1919], ["P", "2a", 0, 0, 0.6758], ["P", "4e", 0.5, 0.2222, 0.4166]], "relaxed_in": "r²SCAN", "starting_structure": "a calculated one from the Open Quantum Materials Database", "slab": {"atoms": 55, "thickness_A": 10.9, "surface_cell": {"a": 6.56, "b": 9.42, "gamma": 70.0}}}, "values": {"mean_surface_energy_J_per_m2": 1.51, "work_function_eV": [4.43, 4.57], "mean_tensile_surface_stress_averaged_over_directions_N_per_m": 2.0, "outer_atoms_move_out_from_slab_middle_A": [{"P": -0.09, "Co": -0.12}, {"P": 0.03}], "moment_within_spheres_of_topmost_atoms_μB": [{"Co": 1.02}, {"Co": 0.55}], "their_moment_within_spheres_in_the_crystal_μB": [{"Co": 0.33}, {"Co": 0.53}]}, "ground_state": {"method": "r²SCAN", "program": "dft", "energy_above_hull_meV_per_atom": 49, "magnetic_order": "ferromagnetic", "kind_of_order_is_decided_in_this_method": false}, "notes_on_the_results": {"notes": ["Those differ slightly, which adds to the error of any difference between the runs, and can by itself fail a check.", "The slab was started in the crystal's magnetic order, and no other was tried, but the spins of some Co atoms near a face turned over.", "The remaining notes are on the crystal's structure and ground state.", "The magnetic order is undecided, since the lowest states are too close to rank with confidence."]}, "run_times": {"this_property": ["The learned potential PET-OMat, first guess at the structure, which DFT may not use (11 atoms): 9 s on 4 vCPUs (Intel Xeon).", "The learned potential PET-OMat, screening and relaxations of candidate slabs, 3 runs (at most 96 atoms): from 57 s (1 face) to 4.5 min (12 faces) on 16 vCPUs (AMD EPYC), summing to 6.5 min.", "r²SCAN relaxation in a fixed cell, 4 runs (spin-polarised, cell with vacuum): from 73 s (22 atoms, 66 k-points, 6 steps) to 9.7 min (55 atoms, 24 k-points, 5 steps) on 16 vCPUs, summing to 18 min.", "r²SCAN single point, 10 runs (spin-polarised): from 47 s (22 atoms, 144 k-points, cell with vacuum) to 6.9 min (55 atoms, 54 k-points, cell with vacuum) on 16 vCPUs, summing to 24 min.", "r²SCAN relaxation in a fixed cell, with its SCF unconverged (22 atoms, 66 k-points, spin-polarised, cell with vacuum): 5.1 min on 16 vCPUs (AMD EPYC).", "r²SCAN relaxation in a fixed cell (22 atoms, 66 k-points, spin-polarised, cell with vacuum, 5 steps): 34 min on 32 vCPUs (Intel Xeon).", "Together these used 33 vCPU-hours.", "These runs were for 5 cuts of its faces together."]}}